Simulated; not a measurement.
{"formula": "La2MgPd3P4", "space_group": "P-4m2", "property": "plasma frequency and Fermi velocity", "method": {"name": "r²SCAN", "program": "The DFT code and BoltzTraP2 26.3.1", "known_error": "In our tests on 28 metals, its plasma frequencies missed the measured ones by 13% in the median and were mostly too high, most of all in the magnets Fe and FeSn, at 1.7 and 2.6 times the measured."}, "notes": ["BoltzTraP2 interpolated the bands from 276 irreducible k-points. The sums over the Fermi surface are at 300 K, without spin–orbit coupling. The plasma frequency is Drude's, unscreened. All electrons are taken to have one mean free path λ, which isn't calculated. Correlations that make electrons heavier are left out."], "values": {"plasma_frequency_eV": 2.83, "rms_fermi_velocity_1e5_m_per_s": 4.24, "resistivity_times_mean_free_path_1e-16_ohm_m2": 28.9, "lowest_plasma_frequency_eV": 2.22, "highest_plasma_frequency_eV": 3.09, "resistivity_times_mean_free_path_along_best_axis_1e-16_ohm_m2": 25.0, "resistivity_times_mean_free_path_along_worst_axis_1e-16_ohm_m2": 42.0}, "structure": {"cell": {"a": 4.328, "c": 9.955}, "sites": [["La", "2g", 0, 0.5, 0.2667], ["Mg", "1a", 0, 0, 0], ["Pd", "1b", 0.5, 0.5, 0], ["Pd", "2g", 0, 0.5, 0.6079], ["P", "1c", 0.5, 0.5, 0.5], ["P", "1d", 0, 0, 0.5], ["P", "2g", 0, 0.5, 0.8563]], "relaxed_in": "r²SCAN", "starting_structure": "a calculated one from the Alexandria database"}, "ground_state": {"method": "r²SCAN", "program": "dft", "energy_above_hull_meV_per_atom": 79, "magnetic_order": "none"}, "notes_on_the_results": {"notes": ["The plasma frequency is 3.09 eV in the ab plane and 2.22 along c, with a root mean square of 2.83. On their own k-mesh, these sums have 0.32 states per eV and atom at the Fermi level.", "The resistivity times λ is 25.0 × 10⁻¹⁶ Ω m² in the ab plane and 42.0 along c, with a harmonic mean of 28.9."]}, "run_times": {"this_property": ["r²SCAN single point with band energies (10 atoms, 256 k-points, bands at 50 k-points): 21 s on 4 vCPUs (AMD EPYC).", "r²SCAN single point with band energies, 4 runs (10 atoms, 256 k-points): from 10 s (bands at 276 k-points) to 29 s (bands at 320 k-points) on 16 vCPUs (AMD EPYC), summing to 78 s.", "BoltzTraP2, band interpolation and Boltzmann transport, 3 runs (10 atoms, 6 bands): from 3 s (50 irreducible k-points) to 6 s (276 irreducible k-points) on 4 vCPUs (AMD EPYC), summing to 13 s.", "Together these used 23 vCPU-minutes."]}}